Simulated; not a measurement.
{"material": "amorphous SiO₂/largely crystalline HfO₂ with an oxide layer of 75% Ga and 25% Ti", "family": "dipole layers between amorphous silica and largely crystalline hafnia", "design": {"dopant": "Ga", "codopant": "Ti", "share": 25}, "added_cations_1e14_per_cm2": {"Ga": 5.44, "Ti": 1.81}, "method": "Learned potentials made this structure. NEP89 quenched the two films, and PET-MAD relaxed them, and then, with every mass set to 25 u, melted the middle of the stack at 5000 K, held it at 3200 K for 4.5 ps, cooled it to 1400 K in 9 ps and then to 100 K, and relaxed it. r²SCAN at 500 eV (PAW, Γ point, dipole correction) then relaxed it for up to 12 steps, towards 0.12 eV/Å. Atoms tagged 0 stayed where the potentials put them, and those tagged 2 moved as one body. The undoped stacks' and crystalline oxides' values were calculated beforehand in the DFT code, with the same PAW files. A threshold shift is the vacuum step of a blank, which is the same stack with a layer of HfO₂, less this stack's.", "check_against_measurements": "This method missed its check: for six elements, differences between mean shifts were 0.32 V off, where 0.25 was allowed and predicting no change gives 0.44. That supports a large change's direction, and not its size. The other quantities are unchecked. No measured shift was compared for Ga. Measured with Ti alone, in other stacks: about +0.25 V for 1 nm of its oxide (Maeng et al., Applied Physics Letters 96, 082905, 2010).", "limits": "There is no silicon channel, gate metal or fixed charge, and the layer was put at the interface by hand. The potentials have no explicit long-range electrostatics. PET-MAD's energies favour large dipoles more than r²SCAN's do, so it probably exaggerates differences between layers. The slab's free faces can set its gap. The melt's height is fixed by an assumed volume for each oxide, which the added thickness mostly repeats.", "note": "This is one small glass. Its step scatters from glass to glass by 0.6 to 1.2 V, depending on the layer, so only the mean of many is a prediction. A state's shares are as the DFT code divides it among the atoms, and another division would give other shares.", "zero_of_the_shifts": "The blank only adds HfO₂ to HfO₂, which should shift nothing, yet its vacuum step lies 0.26 ± 0.05 V from that of the stack with no layer, for an unknown cause. So the zero of these shifts is unsure by about that much, and those from the blank were mostly more negative than the measured ones.", "threshold_shift_of_all_cells_V": {"mean": 0.077, "standard_error": 0.066, "cells": 128, "mean_from_the_stack_with_no_layer": 0.342}, "r2SCAN": {"vacuum_step_hafnia_less_silica_eV": -2.214, "slab_gap_eV": 3.974, "highest_filled_state_shares": {"O": 0.95, "Si": 0.01, "Hf": 0.03, "Ga": 0.01, "Ti": 0.0}, "lowest_empty_state_shares": {"O": 0.21, "Si": 0.01, "Hf": 0.01, "Ga": 0.01, "Ti": 0.76}, "threshold_shift_V": 0.512, "largest_force_left_eV_per_angstrom": 0.114, "dopants": {"Ga": {"effective_coordination_number": 4.07, "oxygen_bond_angstrom": 1.864, "share_of_its_oxygens_on_Si": 0.42, "share_of_its_oxygens_on_Hf": 0.5}, "Ti": {"effective_coordination_number": 3.69, "oxygen_bond_angstrom": 1.81, "share_of_its_oxygens_on_Si": 0.56, "share_of_its_oxygens_on_Hf": 0.11}}, "Si_O_Si_bridges": 41, "oxygens_on_one_Si": 14, "O_O_bonds": 0}, "structure_from_the_learned_potentials": {"cell_angstrom": [10.5, 10.5, 29.0], "elements": "O O O O O Si Si Si Si O Si Si O O O O O O O O Si Si O O Si Si O O O O Si O O Si Si O O Si O O Si Si Si Si O Si O O O O O O Si Si O O O Si O O O O O Si O O O O O Si O O Hf O Hf Hf Hf Hf O O O O O O O O O O O Hf O O O O O O O O O O O O O O Hf Hf Hf O O O O O Hf Hf Hf O O O O O Hf Hf Hf Hf Hf Hf O Hf O Hf Hf O O O O O Hf Hf O O Hf O O O O Ga O O Ti O Ga O O O Ga Ti O O Ga O O O Ga Ga O", "tags": "011010011110010011100101011000111100001111111011100001110000000000111001221111211121211221222121121212211212212121211212122122221122111121222112111111111111111111111", "positions_angstrom": [[1.5, 6.109, 8.738], [0.218, 1.899, 11.624], [10.197, 9.87, 11.9], [9.453, 1.032, 5.411], [1.698, 5.284, 17.804], [4.208, 8.184, 6.416], [9.647, 2.476, 6.206], [1.135, 5.291, 16.183], [10.145, 8.28, 11.696], [4.715, 10.064, 11.423], [8.178, 4.622, 9.589], [3.072, 6.487, 8.604], [7.533, 4.379, 8.107], [9.84, 5.373, 12.028], [8.498, 3.562, 5.792], [2.8, 2.696, 7.73], [2.096, 1.381, 9.923], [1.741, 3.866, 10.852], [5.063, 6.912, 12.081], [9.347, 2.106, 7.769], [7.524, 4.675, 6.521], [8.441, 6.145, 11.955], [7.769, 8.031, 7.85], [1.248, 3.667, 13.657], [6.704, 9.218, 7.879], [0.028, 6.603, 9.028], [7.682, 5.92, 13.363], [3.265, 4.152, 5.646], [8.193, 6.123, 6.136], [9.105, 8.671, 5.61], [1.725, 2.297, 11.18], [6.39, 3.053, 12.695], [9.18, 0.546, 9.891], [7.212, 2.28, 11.474], [9.963, 10.041, 5.922], [0.976, 9.902, 5.403], [5.645, 8.907, 6.694], [2.952, 1.328, 8.594], [6.266, 1.394, 10.529], [4.437, 6.9, 16.096], [6.549, 6.642, 14.232], [3.872, 5.985, 11.57], [9.602, 0.778, 11.426], [5.175, 3.994, 13.178], [8.628, 7.758, 11.862], [2.338, 2.895, 6.173], [8.275, 1.296, 12.213], [3.616, 6.52, 10.096], [7.54, 5.686, 10.662], [3.351, 7.867, 7.769], [0.69, 3.065, 6.041], [9.98, 10.101, 7.544], [4.397, 5.188, 6.284], [5.361, 0.123, 10.067], [6.012, 9.303, 9.352], [0.014, 6.442, 16.308], [5.934, 4.643, 6.081], [2.359, 10.478, 6.018], [3.961, 5.355, 7.852], [3.424, 9.337, 5.596], [2.252, 0.192, 7.65], [2.692, 1.472, 5.423], [4.458, 0.77, 8.858], [8.807, 7.499, 6.743], [10.143, 7.243, 7.606], [4.354, 6.725, 5.669], [0.1, 7.711, 10.228], [9.641, 5.268, 9.28], [8.049, 3.247, 10.458], [9.003, 0.622, 8.326], [7.481, 0.161, 7.896], [0.549, 7.733, 12.928], [3.965, 5.025, 23.168], [5.115, 3.274, 23.593], [7.95, 8.483, 19.433], [5.595, 3.24, 18.256], [0.11, 6.704, 18.543], [5.357, 10.4, 17.862], [10.365, 3.284, 23.597], [1.549, 10.342, 19.92], [4.098, 10.257, 19.674], [9.673, 1.942, 18.605], [2.673, 3.282, 23.544], [0.67, 3.76, 16.172], [5.436, 5.026, 21.779], [9.69, 4.738, 18.564], [9.234, 6.847, 19.971], [5.435, 8.527, 21.777], [10.362, 10.283, 23.592], [3.072, 1.515, 19.491], [7.92, 10.281, 23.543], [7.962, 8.531, 21.585], [5.436, 1.529, 21.774], [6.791, 1.55, 17.941], [2.671, 10.279, 23.54], [6.755, 10.245, 19.909], [8.682, 9.216, 15.018], [2.715, 1.534, 21.585], [2.358, 1.081, 15.163], [2.713, 8.533, 21.58], [7.056, 3.279, 19.889], [5.112, 10.278, 23.59], [5.11, 6.776, 23.592], [5.816, 10.21, 15.969], [5.631, 6.722, 17.588], [1.301, 10.284, 22.067], [10.09, 8.561, 16.118], [7.964, 5.03, 21.588], [10.361, 6.78, 23.593], [6.758, 4.991, 17.904], [7.919, 6.784, 23.543], [9.069, 7.988, 17.77], [6.554, 3.278, 22.067], [8.005, 1.322, 19.503], [1.304, 3.284, 22.069], [1.694, 1.56, 18.047], [6.719, 6.749, 19.891], [7.965, 1.533, 21.586], [3.418, 9.547, 17.427], [7.922, 3.281, 23.544], [3.028, 5.123, 19.43], [3.963, 8.527, 23.166], [9.214, 8.53, 23.171], [7.998, 5.177, 19.535], [6.55, 6.777, 22.068], [9.217, 5.03, 23.172], [2.669, 6.782, 23.536], [3.968, 1.527, 23.168], [1.625, 6.655, 19.991], [0.554, 3.248, 18.102], [6.552, 10.279, 22.067], [0.185, 8.533, 21.781], [4.32, 1.696, 17.871], [4.035, 6.876, 19.002], [1.2, 8.327, 18.138], [4.244, 3.444, 19.738], [9.217, 1.533, 23.172], [2.811, 8.642, 19.285], [0.187, 1.536, 21.781], [2.714, 5.028, 21.583], [1.299, 6.782, 22.064], [1.499, 8.601, 15.317], [6.983, 7.021, 15.764], [0.185, 5.032, 21.779], [9.226, 10.119, 19.432], [2.149, 10.152, 16.223], [4.283, 4.536, 17.315], [0.286, 10.329, 16.787], [2.474, 2.438, 14.024], [5.488, 5.324, 14.22], [4.025, 5.184, 15.577], [4.123, 3.446, 14.346], [6.211, 8.216, 13.777], [4.436, 4.47, 11.83], [1.034, 4.814, 12.234], [2.073, 7.547, 13.89], [3.306, 8.62, 13.403], [1.641, 3.442, 19.85], [4.892, 8.662, 12.485], [2.27, 5.744, 15.122], [2.485, 6.082, 12.462], [2.76, 1.835, 12.362], [6.944, 9.011, 15.342], [0.266, 0.231, 18.578], [6.373, 8.539, 18.024]]}, "structure_after_r2SCAN": {"cell_angstrom": [10.5, 10.5, 29.0], "elements": "O O O O O Si Si Si Si O Si Si O O O O O O O O Si Si O O Si Si O O O O Si O O Si Si O O Si O O Si Si Si Si O Si O O O O O O Si Si O O O Si O O O O O Si O O O O O Si O O Hf O Hf Hf Hf Hf O O O O O O O O O O O Hf O O O O O O O O O O O O O O Hf Hf Hf O O O O O Hf Hf Hf O O O O O Hf Hf Hf Hf Hf Hf O Hf O Hf Hf O O O O O Hf Hf O O Hf O O O O Ga O O Ti O Ga O O O Ga Ti O O Ga O O O Ga Ga O", "tags": "011010011110010011100101011000111100001111111011100001110000000000111001221111211121211221222121121212211212212121211212122122221122111121222112111111111111111111111", "positions_angstrom": [[1.5, 6.109, 8.738], [0.219, 1.878, 11.651], [10.145, 9.863, 11.903], [9.453, 1.032, 5.411], [1.547, 5.406, 17.887], [4.208, 8.184, 6.416], [9.647, 2.476, 6.206], [0.974, 5.411, 16.273], [10.114, 8.277, 11.69], [4.589, 10.037, 11.37], [8.158, 4.623, 9.6], [3.072, 6.487, 8.604], [7.533, 4.379, 8.107], [9.778, 5.343, 12.144], [8.498, 3.562, 5.792], [2.8, 2.696, 7.73], [2.096, 1.417, 9.922], [1.694, 3.884, 10.921], [4.974, 6.937, 12.145], [9.347, 2.106, 7.769], [7.524, 4.675, 6.521], [8.398, 6.143, 11.993], [7.769, 8.031, 7.85], [1.237, 3.635, 13.742], [6.704, 9.218, 7.879], [0.027, 6.601, 9.029], [7.601, 6.014, 13.397], [3.265, 4.152, 5.646], [8.193, 6.123, 6.136], [9.105, 8.671, 5.61], [1.714, 2.304, 11.195], [6.375, 3.099, 12.714], [9.177, 0.563, 9.893], [7.181, 2.292, 11.492], [9.963, 10.041, 5.922], [0.976, 9.902, 5.403], [5.645, 8.907, 6.694], [2.952, 1.328, 8.594], [6.222, 1.359, 10.608], [4.251, 6.985, 16.076], [6.443, 6.728, 14.239], [3.805, 5.994, 11.6], [9.581, 0.786, 11.432], [5.148, 4.03, 13.205], [8.6, 7.748, 11.835], [2.338, 2.895, 6.173], [8.266, 1.326, 12.222], [3.591, 6.512, 10.113], [7.512, 5.662, 10.697], [3.351, 7.867, 7.769], [0.69, 3.065, 6.041], [9.98, 10.101, 7.544], [4.397, 5.188, 6.284], [5.331, 0.107, 10.069], [6.018, 9.303, 9.359], [-0.123, 6.587, 16.413], [5.934, 4.643, 6.081], [2.359, 10.478, 6.018], [3.961, 5.355, 7.852], [3.424, 9.337, 5.596], [2.252, 0.192, 7.65], [2.692, 1.472, 5.423], [4.458, 0.77, 8.858], [8.807, 7.499, 6.743], [10.143, 7.243, 7.606], [4.354, 6.725, 5.669], [0.105, 7.698, 10.243], [9.624, 5.28, 9.318], [8.001, 3.232, 10.44], [9.003, 0.622, 8.326], [7.481, 0.161, 7.896], [0.481, 7.736, 12.954], [3.819, 5.197, 23.268], [4.969, 3.446, 23.693], [7.78, 8.638, 19.507], [5.415, 3.383, 18.317], [-0.059, 6.859, 18.633], [5.204, 10.538, 17.916], [10.218, 3.456, 23.697], [1.382, 10.499, 20.012], [3.928, 10.392, 19.751], [9.494, 2.083, 18.686], [2.526, 3.454, 23.644], [0.403, 3.921, 16.272], [5.289, 5.197, 21.879], [9.518, 4.894, 18.702], [9.067, 7.023, 20.054], [5.288, 8.699, 21.876], [10.215, 10.455, 23.692], [2.903, 1.656, 19.576], [7.773, 10.453, 23.642], [7.815, 8.703, 21.685], [5.29, 1.7, 21.874], [6.627, 1.699, 18.016], [2.524, 10.45, 23.639], [6.6, 10.402, 20.004], [8.532, 9.319, 15.081], [2.568, 1.706, 21.684], [2.342, 1.09, 15.216], [2.566, 8.704, 21.68], [6.88, 3.439, 19.982], [4.966, 10.449, 23.689], [4.963, 6.947, 23.692], [5.672, 10.308, 16.036], [5.425, 6.859, 17.589], [1.154, 10.456, 22.166], [9.945, 8.691, 16.182], [7.817, 5.202, 21.687], [10.214, 6.952, 23.693], [6.56, 5.174, 18.021], [7.772, 6.956, 23.642], [8.908, 8.141, 17.84], [6.407, 3.45, 22.167], [7.831, 1.485, 19.588], [1.157, 3.456, 22.168], [1.518, 1.724, 18.149], [6.561, 6.925, 20.023], [7.818, 1.705, 21.686], [3.278, 9.641, 17.506], [7.776, 3.453, 23.644], [2.837, 5.269, 19.55], [3.816, 8.698, 23.265], [9.067, 8.702, 23.27], [7.81, 5.346, 19.636], [6.403, 6.949, 22.168], [9.07, 5.202, 23.271], [2.522, 6.954, 23.635], [3.822, 1.699, 23.268], [1.46, 6.814, 20.086], [0.355, 3.4, 18.194], [6.405, 10.451, 22.167], [0.038, 8.704, 21.88], [4.152, 1.821, 17.977], [3.853, 6.995, 19.03], [1.028, 8.496, 18.242], [4.072, 3.615, 19.803], [9.07, 1.705, 23.271], [2.656, 8.778, 19.372], [0.04, 1.708, 21.881], [2.568, 5.199, 21.682], [1.152, 6.953, 22.164], [1.357, 8.66, 15.357], [6.819, 7.115, 15.795], [0.038, 5.203, 21.878], [9.055, 10.274, 19.481], [2.022, 10.186, 16.266], [4.156, 4.606, 17.272], [0.165, 10.454, 16.831], [2.478, 2.414, 14.04], [5.417, 5.378, 14.249], [3.892, 5.245, 15.552], [4.088, 3.475, 14.359], [6.107, 8.309, 13.79], [4.406, 4.494, 11.856], [0.985, 4.797, 12.328], [1.982, 7.59, 13.944], [3.207, 8.669, 13.445], [1.456, 3.618, 19.951], [4.775, 8.694, 12.497], [2.101, 5.802, 15.179], [2.435, 6.086, 12.522], [2.758, 1.837, 12.368], [6.784, 9.108, 15.372], [0.112, 0.359, 18.633], [6.188, 8.66, 18.108]]}, "run_times": ["melt and quench of 2 cells with the learned potential PET-MAD, 64 runs (165 atoms): 2,139 to 5,651 s each on 4 vCPUs (AMD EPYC, Intel Xeon).", "r²SCAN relaxation, 128 runs (165 atoms): 107 to 778 s each on 16 vCPUs (AMD EPYC, Intel Xeon).", "HSE06 single point, 4 runs (165 atoms): 545 to 797 s each on 16 vCPUs (AMD EPYC)."]}